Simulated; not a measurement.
{"formula": "BaAgAlF6", "space_group": "P312", "property": "phonon spectrum", "method": {"name": "harmonic phonons by finite displacements in r²SCAN", "program": "Our DFT code for the forces and phonopy 4.13 for the interpolation, with our own scripts for the force constants and sums", "known_error": "In our tests of r²SCAN, 11 of 136 crystals with a measured structure had an imaginary mode, and in 7 crystals whose lowest mode was at 20i to 73i cm⁻¹, VASP's lay within 9 cm⁻¹ of it."}, "notes": ["The force constants are from frozen waves at 4 distinct wavevectors, on a superlattice that is at least 10 Å across.", "The LO–TO splitting is from Born charges and ε∞ found by perturbation theory in our DFT code with r²SCAN.", "The optical frequencies at Γ are without the shift of the longitudinal modes.", "The zone's boundary is listed only where a wave doubles the cell.", "The dispersion's lines are in the reciprocal axes of the conventional cell, and run from Γ up to the wave that doubles the primitive cell. A point with * is interpolated, which is least sure for the lowest branches, and can make a real mode imaginary. At ζ = 0 the longitudinal modes have their shift for that direction.", "A negative frequency is an imaginary one.", "The remaining notes are on the crystal's structure and ground state.", "r²SCAN puts Cu's and Ag's filled d levels too high, so such a compound's gap is typically 1 to 2 eV too narrow, and can close."], "caution": "Some of these results are doubtful; see the notes after them.", "values": {"has_imaginary_modes": true, "most_imaginary_frequency_cm-1": -53, "most_imaginary_at": "Γ", "highest_frequency_cm-1": 641, "optical_frequencies_at_gamma_cm-1": [-53, 72, 72, 77, 102, 102, 177, 177, 192, 221, 221, 253, 317, 317, 350, 369, 370, 370, 384, 384, 538, 549, 558, 558], "highest_longitudinal_frequency_at_gamma_cm-1": 641, "frequencies_at_zone_boundary_cm-1": {"M": [-48, 20, 41, 71, 72, 84, 84, 106, 130, 164, 184, 185, 227, 235, 242, 316, 329, 333, 365, 371, 384, 392, 407, 536, 547, 561, 628], "L": [-31, 23, 46, 54, 81, 86, 100, 105, 113, 166, 175, 191, 220, 229, 231, 310, 320, 333, 375, 375, 387, 404, 417, 534, 561, 569, 579], "A": [32, 59, 59, 69, 73, 73, 91, 91, 120, 174, 174, 211, 211, 217, 239, 322, 322, 348, 374, 374, 384, 384, 387, 535, 553, 553, 621]}, "dispersion_cm-1": {"(ζ, 0, 0)": {"ζ = 0": [-53, 0, 0, 0, 72, 77, 78, 102, 109, 177, 192, 214, 221, 234, 253, 317, 317, 350, 369, 370, 370, 384, 400, 538, 549, 558, 641], "ζ = 1/4*": [-50, 18, 38, 57, 66, 89, 93, 98, 98, 173, 186, 208, 227, 229, 246, 317, 323, 340, 367, 370, 385, 385, 402, 537, 547, 560, 635], "ζ = 1/2": [-48, 20, 41, 71, 72, 84, 84, 106, 130, 164, 184, 185, 227, 235, 242, 316, 329, 333, 365, 371, 384, 392, 407, 536, 547, 561, 628]}, "(ζ, ζ, 0)": {"ζ = 0": [-53, 0, 0, 0, 72, 77, 78, 102, 109, 177, 192, 214, 221, 234, 253, 317, 317, 350, 369, 370, 370, 384, 400, 538, 549, 558, 641], "ζ = 1/3*": [-47, 21, 37, 65, 79, 89, 97, 110, 126, 167, 176, 180, 234, 235, 236, 326, 326, 328, 367, 372, 379, 391, 407, 535, 548, 592, 601], "ζ = 1/2": [-48, 20, 41, 71, 72, 84, 84, 106, 130, 164, 184, 185, 227, 235, 242, 316, 329, 333, 365, 371, 384, 392, 407, 536, 547, 561, 628]}, "(0, 0, ζ)": {"ζ = 0": [-29, 0, 0, 0, 72, 72, 88, 102, 102, 177, 177, 221, 221, 234, 253, 317, 317, 350, 370, 370, 377, 384, 384, 538, 558, 558, 620], "ζ = 1/4*": [14, 34, 42, 51, 70, 75, 93, 101, 103, 175, 175, 215, 218, 226, 247, 319, 320, 349, 370, 374, 382, 382, 386, 536, 553, 558, 620], "ζ = 1/2": [32, 59, 59, 69, 73, 73, 91, 91, 120, 174, 174, 211, 211, 217, 239, 322, 322, 348, 374, 374, 384, 384, 387, 535, 553, 553, 621]}}, "density_of_states": {"bin_width_cm-1": 40, "percent_of_modes": [5, 11, 13, 1, 10, 11, 1, 4, 7, 14, 4, 0, 0, 7, 6, 2], "percent_imaginary": 3.5}, "mean_frequency_cm-1": null, "zero_point_energy_meV_per_atom": null, "vibrational_entropy_J_per_K_mol_atoms": null, "isochoric_heat_capacity_J_per_K_mol_atoms": null}, "structure": {"cell": {"a": 5.731, "c": 5.139}, "sites": [["Ag", "1a", 0, 0, 0], ["Ba", "1d", "1/3", "2/3", 0.5], ["Al", "1e", "2/3", "1/3", 0], ["F", "6l", 0.4097, 0.0717, 0.7964]], "relaxed_in": "r²SCAN", "starting_structure": "a calculated one from the Alexandria database"}, "ground_state": {"method": "r²SCAN", "program": "our DFT code", "energy_above_hull_meV_per_atom": 62, "magnetic_order": "none"}, "notes_on_the_results": {"notes": ["There are imaginary modes at 3 of the 4 wavevectors that were calculated. The lowest calculated mode is 53i cm⁻¹ at Γ. It has 67% of its kinetic energy on F and 24% on Ag. F moves furthest. So the crystal would distort at 0 K, unless zero-point motion prevents it. Heat can make such a structure stable, which harmonic phonons can't show.", "The sums over the modes don't count as values, since they need every mode to be real. With every imaginary mode, which is 3.5% of all, taken as a real one of the same size, the sums over the zone give a mean frequency of 260 cm⁻¹, a zero-point energy of 48.4 meV per atom, and at 298 K an entropy of 29.3 and a heat capacity of 21.1 J/(K·mol of atoms). The lowest gap in the spectrum runs from 130 to 164 cm⁻¹."]}, "run_times": {"this_property": ["Our DFT code, r²SCAN single point, 47 runs: from 11 s (9 atoms, 96 k-points) to 27 s (18 atoms, 48 k-points) on 4 vCPUs (AMD EPYC), summing to 16 min.", "Our DFT code, r²SCAN DFPT permittivity and Born charges with their ground state (9 atoms, 80 k-points, further k-points of its own for the field's response): 23 s on 4 vCPUs (AMD EPYC).", "phonopy, phonon spectrum and thermal properties from given force constants (9 atoms): 2 s on 4 vCPUs (Intel Xeon).", "phonopy, phonon density of states from given force constants (9 atoms): 2 s on 4 vCPUs (Intel Xeon).", "phonopy, phonon dispersion from given force constants (9 atoms): 1 s on 4 vCPUs (Intel Xeon).", "Together these used 66 vCPU-minutes."]}}